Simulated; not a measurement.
{"formula": "Na3TlO2", "space_group": "Pnma", "property": "electric field gradients and quadrupole couplings", "method": {"name": "r²SCAN", "program": "dft", "known_error": "In our tests on 74 crystals, 83 quadrupole couplings of various elements lay typically 10% from the measured ones, and within 25% four times in five, though small ones can be far off."}, "notes": ["The gradients are for atoms at rest. Vzz is the tensor's principal value of largest size. A coupling is the size of eQVzz/h, for the isotope's tabulated quadrupole moment Q (Stone, IAEA, INDC(NDS)-0833, 2021). A site's number counts its element's sites in the structure's order.", "Spin–orbit coupling is left out, which can move the gradients at and beside Tl. In our tests it moved some heavy elements' by next to nothing, and Bi's in Bi₂Se₃ by over half.", "We haven't compared a gradient at Tl with measurement, so the known error doesn't cover it.", "The remaining notes are on the crystal's structure and ground state.", "The gap in r²SCAN is typically 20 to 30% too narrow, by our tests."], "caution": "Some of these results are doubtful; see the notes after them.", "values": {"sites": {"Na1": {"Vzz_1e21_V_per_m2": 2.42, "asymmetry": 0.97, "Vzz_axis": "at 79° to its shortest bond (to O)", "isotope": "23Na", "quadrupole_coupling_size_MHz": 6.09, "highest_NQR_line_MHz": 3.49}, "Na2": {"Vzz_1e21_V_per_m2": 2.42, "asymmetry": 0.88, "Vzz_axis": "at 83° to its shortest bond (to O)", "isotope": "23Na", "quadrupole_coupling_size_MHz": 6.08, "highest_NQR_line_MHz": 3.41}, "Tl": {"Vzz_1e21_V_per_m2": -25.7, "asymmetry": 0.35}, "O1": {"Vzz_1e21_V_per_m2": 7.11, "asymmetry": 0.18, "isotope": "17O", "quadrupole_coupling_size_MHz": 4.4, "highest_NQR_line_MHz": 1.31}, "O2": {"Vzz_1e21_V_per_m2": 3.9, "asymmetry": 0.07, "isotope": "17O", "quadrupole_coupling_size_MHz": 2.41, "highest_NQR_line_MHz": 0.723}}}, "structure": {"cell": {"a": 11.419, "b": 6.68, "c": 5.347}, "sites": [["Na", "4c", 0.0769, 0.25, 0.2528], ["Na", "8d", 0.1662, -0.0019, 0.7522], ["Tl", "4c", 0.4093, 0.25, 0.7401], ["O", "4a", 0, 0, 0], ["O", "4c", 0.2427, 0.25, 0.4916]], "relaxed_in": "r²SCAN", "starting_structure": "a measured one from the Crystallography Open Database"}, "ground_state": {"method": "r²SCAN", "program": "dft", "energy_above_hull_meV_per_atom": 0, "magnetic_order": "none"}, "notes_on_the_results": {"notes": ["Where the asymmetry is near 1, Vzz's sign and axis say little."]}, "run_times": {"this_property": ["r²SCAN single point with electric field gradients (24 atoms, 108 k-points): 10 s on 16 vCPUs (AMD EPYC)."]}}